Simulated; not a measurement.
{"formula": "LuMnO3", "space_group": "Pnma", "property": "phonon spectrum", "method": {"name": "harmonic phonons by finite displacements in r²SCAN+U", "program": "The DFT code for the forces and phonopy 4.13 for the interpolation, with our own scripts for the force constants and sums", "known_error": "In our tests of r²SCAN on magnetic insulators, mostly with a U, the highest optical frequency at Γ, without any longitudinal shift, was typically 1% from the measured one and at worst 35% (17 crystals), and the entropy, which lacks the spins' part, up to 22% too low (4)."}, "notes": ["The force constants are from frozen waves at 8 distinct wavevectors, on a superlattice that is at least 10 Å across.", "The LO–TO splitting is from Born charges and ε∞ found by perturbation theory with PBEsol+U, on the crystal as relaxed in PBEsol+U, with a U of 3.9 eV on Mn, so the longitudinal modes and the highest frequency are less sure than the rest.", "The optical frequencies at Γ are without the shift of the longitudinal modes.", "The sums over the modes are given whether or not the crystal survives to each temperature, and leave out anharmonicity, thermal expansion and the spins' part.", "An instability between the calculated wavevectors could be missed, as could a weak one to a uniform strain.", "The Debye temperature is that of a Debye spectrum with the same mean frequency, and can lie far from the usual one, which rests on the sound waves.", "The dispersion's lines are in the reciprocal axes of the conventional cell, and run from Γ up to the wave that doubles the primitive cell. A point with * is interpolated, which is least sure for the lowest branches, and can make a real mode imaginary. At ζ = 0 the longitudinal modes have their shift for that direction.", "Wavevectors q are in the reciprocal axes of the conventional cell.", "The remaining notes are on the crystal's structure and ground state.", "A real form can lie above another if it is made at high pressure or temperature. DFT can also misrank two forms, as r²SCAN puts rutile above anatase, and hcp Co above bcc.", "In our tests on oxides, the gap in r²SCAN with a U missed measured ones by 0.5 eV on average, and was about as often too wide as too narrow.", "r²SCAN+U can choose the wrong magnetic order, or give one to a crystal that really has none."], "values": {"has_imaginary_modes": false, "highest_frequency_cm-1": 664, "optical_frequencies_at_gamma_cm-1": [74, 93, 107, 109, 115, 118, 134, 135, 143, 152, 162, 176, 179, 202, 202, 233, 254, 267, 270, 286, 289, 295, 307, 311, 319, 331, 333, 336, 339, 339, 345, 346, 354, 370, 375, 408, 408, 409, 465, 472, 483, 489, 499, 517, 525, 530, 541, 541, 544, 549, 573, 575, 580, 586, 591, 592, 617], "highest_longitudinal_frequency_at_gamma_cm-1": 664, "frequencies_at_zone_boundary_cm-1": {"q = (1/2, 1/2, 0)": [64, 64, 64, 64, 96, 96, 96, 96, 135, 135, 135, 135, 203, 203, 203, 203, 214, 214, 214, 214, 253, 253, 253, 253, 301, 301, 301, 301, 338, 338, 338, 338, 384, 384, 384, 384, 424, 424, 424, 424, 438, 438, 438, 438, 509, 509, 509, 509, 526, 526, 526, 526, 565, 565, 565, 565, 630, 630, 630, 630], "q = (0, 1/2, 0)": [64, 64, 74, 74, 91, 91, 105, 105, 120, 120, 137, 137, 166, 166, 191, 191, 220, 220, 223, 223, 268, 268, 270, 270, 301, 301, 323, 323, 324, 324, 338, 338, 346, 346, 368, 368, 384, 384, 434, 434, 456, 456, 474, 474, 499, 499, 504, 504, 524, 524, 550, 550, 563, 563, 570, 570, 602, 602, 653, 653], "q = (1/2, 0, 0)": [71, 71, 78, 78, 100, 100, 107, 107, 123, 123, 134, 134, 143, 143, 205, 205, 218, 218, 231, 231, 240, 240, 290, 290, 302, 302, 317, 317, 324, 324, 336, 336, 356, 356, 362, 362, 407, 407, 427, 427, 457, 457, 467, 467, 495, 495, 517, 517, 518, 518, 562, 562, 568, 568, 570, 570, 612, 612, 618, 618], "q = (0, 0, 1/2)": [78, 78, 78, 78, 95, 95, 98, 98, 116, 116, 144, 144, 166, 166, 208, 208, 218, 218, 238, 238, 240, 240, 247, 247, 284, 284, 314, 314, 322, 322, 327, 327, 368, 368, 382, 382, 392, 392, 430, 430, 432, 432, 451, 451, 476, 476, 526, 526, 530, 530, 556, 556, 570, 570, 574, 574, 625, 625, 647, 647], "q = (1/2, 0, 1/2)": [78, 78, 78, 78, 95, 95, 99, 99, 118, 118, 156, 156, 167, 167, 196, 196, 208, 208, 235, 235, 244, 244, 258, 258, 274, 274, 302, 302, 334, 334, 354, 354, 364, 364, 375, 375, 415, 415, 427, 427, 431, 431, 432, 432, 463, 463, 542, 542, 544, 544, 556, 556, 578, 578, 581, 581, 602, 602, 611, 611], "q = (1/2, 1/2, 1/2)": [80, 80, 80, 80, 92, 92, 92, 92, 132, 132, 132, 132, 199, 199, 199, 199, 226, 226, 226, 226, 244, 244, 244, 244, 278, 278, 278, 278, 345, 345, 345, 345, 395, 395, 395, 395, 411, 411, 411, 411, 436, 436, 436, 436, 481, 481, 481, 481, 542, 542, 542, 542, 591, 591, 591, 591, 613, 613, 613, 613], "q = (0, 1/2, 1/2)": [87, 87, 90, 90, 92, 92, 100, 100, 111, 111, 120, 120, 208, 208, 215, 215, 218, 218, 220, 220, 239, 239, 240, 240, 265, 265, 311, 311, 319, 319, 343, 343, 367, 367, 376, 376, 423, 423, 424, 424, 444, 444, 470, 470, 483, 483, 483, 483, 529, 529, 534, 534, 558, 558, 592, 592, 639, 639, 641, 641]}, "dispersion_cm-1": {"(ζ, 0, 0)": {"ζ = 0": [0, 0, 0, 74, 93, 107, 109, 115, 118, 134, 135, 143, 152, 162, 175, 179, 202, 205, 233, 267, 270, 283, 289, 292, 295, 307, 311, 319, 331, 333, 338, 339, 339, 345, 346, 354, 375, 408, 408, 409, 451, 465, 472, 483, 489, 499, 520, 525, 541, 541, 544, 549, 556, 573, 575, 580, 591, 592, 617, 621], "ζ = 1/4*": [42, 47, 76, 78, 89, 107, 108, 109, 115, 123, 133, 143, 147, 152, 190, 196, 202, 210, 228, 255, 258, 265, 289, 295, 300, 304, 304, 319, 330, 330, 333, 337, 349, 354, 356, 359, 381, 414, 416, 419, 450, 457, 475, 480, 490, 504, 509, 522, 533, 534, 542, 558, 560, 569, 573, 582, 598, 604, 619, 620], "ζ = 1/2": [71, 71, 78, 78, 100, 100, 107, 107, 123, 123, 134, 134, 143, 143, 205, 205, 218, 218, 231, 231, 240, 240, 290, 290, 302, 302, 317, 317, 324, 324, 336, 336, 356, 356, 362, 362, 407, 407, 427, 427, 457, 457, 467, 467, 495, 495, 517, 517, 518, 518, 562, 562, 568, 568, 570, 570, 612, 612, 618, 618]}, "(0, ζ, 0)": {"ζ = 0": [0, 0, 0, 74, 93, 107, 109, 115, 118, 134, 135, 152, 162, 175, 176, 182, 202, 203, 233, 254, 267, 270, 286, 289, 295, 307, 311, 319, 333, 334, 337, 339, 339, 345, 346, 354, 370, 408, 408, 409, 459, 465, 472, 483, 489, 499, 517, 525, 530, 541, 542, 544, 549, 573, 580, 586, 591, 592, 617, 660], "ζ = 1/4*": [33, 39, 62, 79, 90, 98, 103, 110, 124, 125, 132, 149, 162, 172, 182, 194, 199, 206, 231, 246, 268, 269, 279, 285, 291, 302, 306, 328, 328, 332, 338, 338, 339, 355, 355, 368, 372, 401, 404, 423, 466, 468, 473, 474, 489, 498, 514, 524, 524, 526, 547, 549, 550, 571, 575, 576, 596, 599, 634, 659], "ζ = 1/2": [64, 64, 74, 74, 91, 91, 105, 105, 120, 120, 137, 137, 166, 166, 191, 191, 220, 220, 223, 223, 268, 268, 270, 270, 301, 301, 323, 323, 324, 324, 338, 338, 346, 346, 368, 368, 384, 384, 434, 434, 456, 456, 474, 474, 499, 499, 504, 504, 524, 524, 550, 550, 563, 563, 570, 570, 602, 602, 653, 653]}, "(0, 0, ζ)": {"ζ = 0": [0, 0, 0, 74, 93, 107, 109, 115, 118, 134, 135, 143, 152, 162, 179, 196, 202, 203, 254, 267, 268, 270, 286, 289, 295, 307, 316, 319, 331, 333, 337, 339, 345, 346, 350, 354, 370, 375, 408, 409, 425, 465, 472, 483, 499, 517, 525, 530, 532, 541, 541, 544, 549, 573, 575, 586, 591, 592, 617, 664], "ζ = 1/4*": [43, 45, 81, 86, 97, 101, 107, 109, 112, 115, 127, 148, 155, 171, 188, 197, 211, 215, 234, 250, 256, 269, 272, 274, 277, 303, 315, 316, 321, 322, 327, 332, 352, 365, 373, 378, 381, 381, 396, 412, 437, 454, 463, 476, 490, 497, 514, 521, 538, 544, 548, 549, 562, 568, 572, 576, 605, 620, 628, 660], "ζ = 1/2": [78, 78, 78, 78, 95, 95, 98, 98, 116, 116, 144, 144, 166, 166, 208, 208, 218, 218, 238, 238, 240, 240, 247, 247, 284, 284, 314, 314, 322, 322, 327, 327, 368, 368, 382, 382, 392, 392, 430, 430, 432, 432, 451, 451, 476, 476, 526, 526, 530, 530, 556, 556, 570, 570, 574, 574, 625, 625, 647, 647]}}, "density_of_states": {"bin_width_cm-1": 40, "percent_of_modes": [0, 4, 11, 5, 5, 8, 8, 6, 8, 7, 7, 6, 5, 8, 6, 5, 1]}, "mean_frequency_cm-1": 338, "mean_frequency_by_element_cm-1": {"Lu": 126, "Mn": 293, "O": 423}, "debye_temperature_of_the_mean_frequency_K": 648, "widest_gap_cm-1": 0, "zero_point_energy_meV_per_atom": 62.8, "vibrational_free_energy_meV_per_atom": {"50 K": 63, "100 K": 61, "200 K": 52, "298 K": 34, "600 K": -54, "1000 K": -228}, "vibrational_entropy_J_per_K_mol_atoms": {"50 K": 1.5, "100 K": 5.1, "200 K": 13.1, "298 K": 20.2, "600 K": 35.4, "1000 K": 47.6}, "isochoric_heat_capacity_J_per_K_mol_atoms": {"50 K": 3.1, "100 K": 7.9, "200 K": 15.6, "298 K": 19.5, "600 K": 23.3, "1000 K": 24.3}, "isochoric_specific_heat_at_298_K_J_per_g_K": 0.352, "mean_on_site_force_constant_N_per_m": {"Lu": 219, "Mn": 338, "O": 186}, "rms_displacement_along_one_axis_at_298_K_Å": {"Lu": 0.068, "Mn": 0.063, "O": 0.076}, "rms_displacement_along_one_axis_at_0_K_Å": {"Lu": 0.031, "Mn": 0.037, "O": 0.054}, "rms_displacement_by_axis_at_298_K_Å": {"Lu": {"a": 0.062, "b": 0.073, "c": 0.068}, "Mn": {"a": 0.068, "b": 0.06, "c": 0.06}, "O": {"a": 0.077, "b": 0.078, "c": 0.074}}}, "measured": ["Measured on LuMnO3 (P63cm): highest zone-centre phonon 692 cm⁻¹ (10 K, Raman)."], "structure": {"cell": {"a": 5.775, "b": 7.327, "c": 5.205}, "sites": [["Lu", "4c", 0.0849, 0.25, 0.4808], ["Mn", "4a", 0, 0, 0], ["O", "4c", 0.4536, 0.25, 0.6252], ["O", "8d", 0.1707, 0.5586, 0.6974]], "relaxed_in": "r²SCAN+U (U = 1.7 eV on Mn)", "starting_structure": "a calculated one from the Materials Project"}, "ground_state": {"method": "r²SCAN+U", "program": "dft", "energy_above_hull_meV_per_atom": 34, "magnetic_order": "ferromagnetic"}, "notes_on_the_results": {"notes": ["The zone's boundary is listed only where a wave doubles the cell. The softest mode there has 79% of its kinetic energy on Lu, 10% on Mn and 10% on O. Lu moves furthest.", "The spectrum has no gap wider than 6 cm⁻¹.", "The forces are those of its calculated ferromagnetic order at 0 K.", "The remaining notes are on the crystal's structure and ground state.", "The crystal lies 34 meV per atom above another structure of this formula, a measured one (COD 2200582) in space group P6_3cm.", "The gap depends on the magnetic order: on the k-points of the final runs in r²SCAN+U, an order with opposed spins at +4.3 meV per Mn has a gap about 0.8 eV wider than the given order's."]}, "run_times": {"this_property": ["r²SCAN+U single point, 81 runs (spin-polarised): from 34 s (20 atoms, 256 k-points) to 6.1 min (40 atoms, 128 k-points) on 16 vCPUs, summing to 3.6 h.", "PBEsol+U single point, 6 runs (20 atoms, spin-polarised): from 13 s (24 k-points, light settings) to 68 s (192 k-points) on 4 vCPUs, summing to 3.4 min.", "PBEsol+U search for the lowest filling of the orbitals, 2 runs (20 atoms, 18 k-points, spin-polarised, light settings): 20 to 27 s each on 4 vCPUs (AMD EPYC).", "PBEsol+U relaxation (20 atoms, 96 k-points, spin-polarised, 6 steps): 19 s on 16 vCPUs (AMD EPYC).", "PBEsol+U single point with band energies, 2 runs (20 atoms, 180 k-points, spin-polarised): 18 s (bands at 24 k-points) and 35 s (bands at 137 k-points) on 16 vCPUs (AMD EPYC).", "PBEsol+U DFPT permittivity and Born charges with their ground state (20 atoms, 180 k-points, further k-points of its own for the field's response, spin-polarised): 2.5 min on 16 vCPUs (AMD EPYC).", "phonopy, phonon spectrum and thermal properties from given force constants (20 atoms): 8 s on 4 vCPUs (Intel Xeon).", "phonopy, phonon density of states from given force constants (20 atoms): 3 s on 4 vCPUs (Intel Xeon).", "phonopy, phonon dispersion from given force constants (20 atoms): 2 s on 4 vCPUs (Intel Xeon).", "Together these used 60 vCPU-hours."]}}